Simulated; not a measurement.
{"formula": "C12H8Br2S", "space_group": "Pc", "property": "orbital make-up of the electronic states", "method": {"name": "r²SCAN+rVV10, with Löwdin's projections of the states", "program": "our DFT code", "known_error": "In our tests on 61 crystals, our DFT code and VASP agreed within 0.05 eV on a centre and 1 point on a share nine times in ten, but another choice of orbitals often changes a share by 10 to 60% of itself, and typically moves a centre by 0.1 eV, or by 0.3 for an early metal's d and 0.7 for a metal's p."}, "notes": ["Our DFT code projects the states on free atoms' orbitals, made orthogonal by Löwdin's method, and our own script averages over energy, so counts and shares are approximate.", "A shell's centre is the mean energy of the middle 80% of its filled states, over all its element's atoms, and its marks are the means around their 10% and 90% points. Its count includes its share of the bonds, so a formally empty shell has one too.", "Energies are from the valence-band top, and states are counted down to −12 eV, or −17 for C 2p, S 3p and Br 4p. A shell may have gaps between its marks, so its centre is a mean and needn't be a level. Weight in a distant band can pull a mark far out, and the centre too.", "The shares of the highest filled and the lowest empty state are means over any states that are degenerate with them. Those within 0.3 eV can differ, since a flatter band nearby can outweigh that state.", "The rest of the states lies in shells that aren't named, such as most elements' outer s, or in no orbital, as between the atoms.", "These states are calculated without spin–orbit coupling, which would split Br 4p.", "The remaining notes are on the crystal's structure and ground state.", "In a crystal of molecules, the gap in r²SCAN+rVV10 was typically 35 to 45% narrower than by G₀W₀ in our tests."], "structure": {"cell": {"a": 3.893, "b": 14.541, "c": 9.849, "beta": 96.4}, "sites": [["C", "2a", 0, 0.0071, 0], ["C", "2a", 0.0744, 0.155, 0.4647], ["C", "2a", 0.1368, 0.0772, 0.5451], ["C", "2a", 0.3578, 0.3356, 0.9381], ["C", "2a", 0.5432, 0.3281, 0.0657], ["C", "2a", 0.5586, 0.4856, 0.0248], ["C", "2a", 0.6081, 0.2428, 0.1386], ["C", "2a", 0.6582, 0.417, 0.1145], ["C", "2a", 0.7277, 0.0653, 0.2958], ["C", "2a", 0.7945, 0.0125, 0.8752], ["C", "2a", 0.8103, 0.2341, 0.2582], ["C", "2a", 0.8696, 0.1506, 0.3382], ["H", "2a", 0.0494, 0.0685, 0.0616], ["H", "2a", 0.1877, 0.2205, 0.4988], ["H", "2a", 0.2976, 0.0821, 0.6421], ["H", "2a", 0.4774, 0.183, 0.0912], ["H", "2a", 0.5641, 0.0597, 0.1999], ["H", "2a", 0.6826, 0.078, 0.841], ["H", "2a", 0.8096, 0.429, 0.2117], ["H", "2a", 0.9431, 0.2946, 0.3027], ["S", "2a", 0.325, 0.4463, 0.8774], ["Br", "2a", 0.1606, 0.2396, 0.8298], ["Br", "2a", 0.6646, 0.3895, 0.5454]], "relaxed_in": "r²SCAN+rVV10", "starting_structure": "a measured one from the Crystallography Open Database"}, "values": {"filled_shells": {"C 2p": {"electrons_per_atom": 3.1, "centre_eV": null, "lower_mark_eV": null, "upper_mark_eV": -1.4}, "H 1s": {"electrons_per_atom": 0.7, "centre_eV": -6.34, "lower_mark_eV": -10.2, "upper_mark_eV": -3.5}, "S 3p": {"electrons_per_atom": 3.8, "centre_eV": -4.54, "lower_mark_eV": null, "upper_mark_eV": -1.7}, "Br 4p": {"electrons_per_atom": 5.0, "centre_eV": -3.57, "lower_mark_eV": -6.8, "upper_mark_eV": -1.9}}, "shares_within_0.3_eV_of_the_valence_band_top_percent": {"C 2p": 84, "Br 4p": 9, "S 3p": 6, "the rest": 1}, "shares_within_0.3_eV_of_the_conduction_band_bottom_percent": {"C 2p": 86, "S 3p": 6, "Br 4p": 2, "the rest": 5}, "shares_of_the_highest_filled_state_percent": {"C 2p": 84, "S 3p": 8, "Br 4p": 7, "the rest": 1}, "shares_of_the_lowest_empty_state_percent": {"C 2p": 88, "S 3p": 4, "Br 4p": 1, "H 1s": 1, "the rest": 6}}, "ground_state": {"method": "r²SCAN+rVV10", "program": "our DFT code", "energy_above_hull_meV_per_atom": 215, "magnetic_order": "none"}, "notes_on_the_results": {"notes": ["Part of C 2p lies far down, among the s bands, which pull its lower mark down to −12.1 eV, and can pull its centre too, which comes out at −5.75 eV, so neither is given as a value.", "Part of S 3p lies far down, among the s bands, which pull its lower mark down to −9.1 eV, so that isn't given as a value."]}, "run_times": {"this_property": ["Our DFT code, r²SCAN+rVV10 single point with density of states (46 atoms, 63 k-points, 336-point k-mesh for the density of states): 2.3 min on 16 vCPUs (AMD EPYC)."]}}